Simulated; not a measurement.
{"formula": "Ba2HfF8", "space_group": "Pnma", "property": "band gap", "method": {"name": "HSE06, without phonons or spin–orbit coupling, but for the values that name the coupling", "program": "dft"}, "notes": ["The change that spin–orbit coupling makes to the gap is from HSE06 made self-consistent with it.", "Coordinates of k are in the reciprocal axes of the conventional cell."], "values": {"band_gap_eV": 9.24, "gap_type": "indirect, but nearly direct", "valence_top_at": "zone-boundary point k = (0, 0, 0.5)", "conduction_bottom_at": "Γ", "least_direct_gap_eV": 9.25, "least_direct_gap_at": "Γ", "band_gap_with_spin_orbit_eV": 9.22, "gap_type_with_spin_orbit": "direct, or nearly so", "least_direct_gap_with_spin_orbit_eV": 9.22}, "structure": {"cell": {"a": 9.692, "b": 5.6, "c": 11.897}, "sites": [["Ba", "4c", 0.0542, 0.25, 0.1603], ["Ba", "4c", 0.1387, 0.25, 0.5587], ["Hf", "4c", 0.2578, 0.25, 0.8588], ["F", "4c", 0.3528, 0.25, 0.0249], ["F", "4c", 0.3642, 0.25, 0.6929], ["F", "8d", 0.0932, 0.0111, 0.3628], ["F", "8d", 0.1435, 0.0168, 0.9619], ["F", "8d", 0.1573, 0.0119, 0.7547]], "relaxed_in": "r²SCAN", "starting_structure": "a guess, made by putting other elements into another crystal's structure, and relaxing or resizing it with learned potentials"}, "ground_state": {"method": "r²SCAN", "program": "dft", "energy_above_hull_meV_per_atom": 0, "band_gap_eV": 7.66, "band_gap_with_spin_orbit_eV": 7.64, "magnetic_order": "none"}, "notes_on_the_results": {"notes": ["At their nearest, the two edges' k-points lie 0.26 Å⁻¹ apart."], "on_the_method": {"known_error": "In our tests on 19 halides to which it gave over 6 eV, HSE06 was 2 eV narrower than the measured gap on average."}}, "run_times": {"this_property": ["HSE06 single point with band energies (44 atoms, 8 k-points, bands at 6 k-points): 36 s on 32 vCPUs (AMD EPYC).", "HSE06 single point with band energies (44 atoms, 8 k-points, bands at 2 k-points): 38 s on 16 vCPUs (AMD EPYC).", "HSE06+SOC single point with band energies (44 atoms, 8 k-points, bands at 2 k-points): 3.0 min on 32 vCPUs (AMD EPYC).", "Together these used 2.1 vCPU-hours."]}}